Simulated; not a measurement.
{"formula": "Hf2TiTaN", "space_group": "P4/mmm", "property": "orbital make-up of the electronic states", "method": {"name": "r²SCAN, with Löwdin's projections of the states", "program": "our DFT code", "known_error": "In our tests on 61 crystals, our DFT code and VASP agreed within 0.05 eV on a centre and 1 point on a share nine times in ten, but another choice of orbitals often changes a share by 10 to 60% of itself, and typically moves a centre by 0.1 eV, or by 0.3 for an early metal's d and 0.7 for a metal's p."}, "notes": ["Our DFT code projects the states on free atoms' orbitals, made orthogonal by Löwdin's method, and our own script averages over energy, so counts and shares are approximate.", "A shell's centre is the mean energy of the middle 80% of its filled states, over all its element's atoms, and its marks are the means around their 10% and 90% points. Its count includes its share of the bonds, so a formally empty shell has one too.", "What a shell has below the lowest energy that is counted, as in the 2s bands of N, O and F, is left out, so its count can be short.", "Energies are from the Fermi level, and states are counted down to −12 eV. A shell may have gaps between its marks, so its centre is a mean and needn't be a level. Weight in a distant band can pull a mark far out, and the centre too.", "Densities of states are of both spins, and are converged to about 5%, except beside narrow peaks and in dips. Those at the Fermi level are averaged over about 0.1 eV, so beside a steep edge they take in its tail.", "The rest of the states lies in shells that aren't named, such as most elements' outer s, or in no orbital, as between the atoms. Most metals' empty p shells aren't projected on, so their neighbours' counts and shares take in part of that weight.", "These states are calculated without spin–orbit coupling, which would split Hf 5d and Ta 5d."], "values": {"filled_shells": {"Hf 5d": {"electrons_per_atom": 2.9, "centre_eV": -2.07, "lower_mark_eV": -5.2, "upper_mark_eV": -0.5}, "Ti 3d": {"electrons_per_atom": 2.6, "centre_eV": -1.89, "lower_mark_eV": -5.2, "upper_mark_eV": -0.4}, "Ta 5d": {"electrons_per_atom": 4.0, "centre_eV": -1.3, "lower_mark_eV": -2.8, "upper_mark_eV": -0.3}, "N 2p": {"electrons_per_atom": 4.1, "centre_eV": -5.05, "lower_mark_eV": -6.4, "upper_mark_eV": -3.1}}, "states_at_the_fermi_level_per_eV_per_atom": 0.56, "mean_states_per_eV_per_atom_in_ranges_from_the_fermi_level": {"−1.5 to 0 eV": 0.94, "−0.3 to 0 eV": 0.63, "0 to 0.3 eV": 0.54, "0 to 1.5 eV": 0.65}, "shares_at_the_fermi_level_percent": {"Hf 5d": 32, "Ta 5d": 29, "Ti 3d": 21, "N 2p": 1, "the rest": 17}, "states_at_the_fermi_level_per_eV_per_atom_of_its_element": {"Hf 5d": 0.45, "Ti 3d": 0.59, "Ta 5d": 0.8, "N 2p": 0.022}}, "structure": {"cell": {"a": 4.478, "c": 4.103}, "sites": [["Hf", "2e", 0, 0.5, 0.5], ["Ti", "1a", 0, 0, 0], ["Ta", "1c", 0.5, 0.5, 0], ["N", "1b", 0, 0, 0.5]], "relaxed_in": "r²SCAN", "starting_structure": "a calculated one from the Alexandria database"}, "ground_state": {"method": "r²SCAN", "program": "our DFT code", "energy_above_hull_meV_per_atom": 99, "magnetic_order": "none"}, "notes_on_the_results": {"notes": ["Within 1.5 eV of the Fermi level the density of states, per eV and atom and averaged over about 0.1 eV, is highest (1.13) at the upper end of that range. Within 1.5 eV of the Fermi level it is lowest (0.51) at +0.30 eV."]}, "run_times": {"this_property": ["Our DFT code, r²SCAN single point with density of states (5 atoms, 576 k-points, 3,600-point k-mesh for the density of states): 35 s on 4 vCPUs (Intel Xeon)."]}}